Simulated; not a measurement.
{"formula": "Zr2Ni2GaBi", "space_group": "I-42d", "property": "relaxed structure and formation energy", "method": {"name": "r²SCAN", "program": "dft", "known_error": "On alloys and other crystals with few anions or none in our tests, it missed measured formation enthalpies by 0.05 eV per atom and volumes by 1.5% on average. Its competing phases and elements may have used one too. Put on one zero, their energies agreed within 0.13 meV per atom in nine of ten, but about one magnetic run in fifty ended in another state."}, "notes": ["A learned potential took the relaxation's first steps, and DFT finished it. No distortion of lower symmetry was looked for, except any that an order of spins or orbitals brings, so the crystal may be unstable against one.", "The values with spin–orbit coupling rest on a further run, with no atom moved. All the others leave it out. In our tests on four compounds of Pb, formation energies lay 0.12 eV per atom below measured enthalpies on average without the coupling, and 0.03 below with it.", "The hull is built from a list of measured and predicted phases of these elements, in the same method. Most of those were relaxed by a learned potential and then loosely by DFT, which in a few left the potential's cell as it was.", "In our tests the cohesive energies of 22 transition metals missed by 0.4 eV per atom on average, and a compound carries its elements' errors in proportion.", "Without spin–orbit coupling, which lowers free atoms of Tl, Pb, Bi and Po, the cohesive energy is too high.", "Our list of phases has no other structure of this formula, so none was compared.", "In an intermetallic compound, boride, carbide or silicide of a transition metal, the gap in r²SCAN can be too wide as well as too narrow."], "caution": "Some of these results are doubtful; see the notes after them.", "structure": {"cell": {"a": 6.074, "c": 12.105}, "sites": [["Zr", "8c", 0, 0, 0.2413], ["Ni", "8d", 0.2399, 0.25, 0.125], ["Ga", "4a", 0, 0, 0], ["Bi", "4b", 0, 0, 0.5]], "relaxed_in": "r²SCAN", "before_relaxation": {"source": "a calculated one from the Open Quantum Materials Database", "space_group": "I-42d", "cell": {"a": 6.115, "c": 12.19}, "sites": [["Zr", "8c", 0, 0, 0.2418], ["Ni", "8d", 0.2397, 0.25, 0.125], ["Ga", "4a", 0, 0, 0], ["Bi", "4b", 0, 0, 0.5]]}}, "values": {"formation_energy_eV_per_atom": -0.621, "energy_above_hull_meV_per_atom": 0, "cohesive_energy_eV_per_atom": 4.92, "band_gap_eV": 0.63, "gap_is_direct": true, "least_direct_gap_eV": 0.63, "density_g_per_cm3": 8.61, "volume_Å3_per_atom": 18.61, "magnetic_order": "none", "formation_energy_with_spin_orbit_eV_per_atom": -0.601, "band_gap_with_spin_orbit_eV": 0.62, "least_direct_gap_with_spin_orbit_eV": 0.62, "dimensions_of_bonding": 3, "is_polar": false, "nearest_neighbours_Å": {"Zr–Ni": 2.53, "Ni–Ga": 2.59, "Ni–Bi": 2.66}, "neighbours": {"Zr": "4 Ni (2 at 2.53 and 2 at 2.72 Å), 3 Ga (1 at 2.92 and 2 at 3.04 Å) and 3 Bi (2 at 3.04 and 1 at 3.13 Å)", "Ni": "4 Zr (2 at 2.53 and 2 at 2.72 Å), 2 Ga at 2.59 Å and 2 Bi at 2.66 Å", "Ga": "4 Ni at 2.59 Å and 6 Zr (2 at 2.92 and 4 at 3.04 Å)", "Bi": "4 Ni at 2.66 Å and 6 Zr (4 at 3.04 and 2 at 3.13 Å)"}, "lowest_mixture_of_other_formulas": [{"formula": "ZrNiGa", "space_group": "P-62m", "share_of_atoms": 0.5, "formation_energy_eV_per_atom": -0.691, "structure_is_from": "the Materials Project"}, {"formula": "Zr3Ni4Bi4", "space_group": "I-42m", "share_of_atoms": 0.358, "formation_energy_eV_per_atom": -0.445, "structure_is_from": "OQMD"}, {"formula": "Zr5NiBi3", "space_group": "P6_3/mcm", "share_of_atoms": 0.11, "formation_energy_eV_per_atom": -0.507, "structure_is_by_analogy": true}, {"formula": "ZrNi3", "space_group": "P6_3/mmc", "share_of_atoms": 0.033, "formation_energy_eV_per_atom": -0.441, "structure_is_from": "the Materials Project"}], "energy_above_that_mixture_meV_per_atom": -47}, "notes_on_the_results": {"notes": ["With a gap as narrow as this crystal's, r²SCAN can put the wrong valley lowest, as it does in Ge.", "The formation energy is relative to ω-Zr (lower in r²SCAN than its usual form), ferromagnetic fcc Ni, α-Ga and rhombohedral Bi.", "No moments survive from a start with parallel spins.", "The band gap is direct, at Γ.", "Spin–orbit coupling changes the gap little, and narrows the direct gaps little on average, so the bands are taken not to be inverted by it."]}, "run_times": {"relaxation_and_ground_state": ["The learned potential PET-OMat, first guess at the structure, which DFT may not use (12 atoms): 15 s on 4 vCPUs (AMD EPYC).", "r²SCAN single point, 4 runs (12 atoms): from 16 s (75 k-points) to 24 s (200 k-points) on 4 vCPUs (AMD EPYC), summing to 85 s.", "r²SCAN relaxation (12 atoms, 75 k-points, 5 steps): 21 s on 4 vCPUs (AMD EPYC).", "r²SCAN single point with band energies, 2 runs (12 atoms, 5×5×5 k-mesh): 19 s (bands at 3 k-points) and 39 s (bands at 70 k-points) on 4 vCPUs (AMD EPYC).", "r²SCAN+SOC single point with band energies, 2 runs (12 atoms, 75 k-points): 20 s (bands at 9 k-points) and 29 s (with a search for the band edges over many further k-points) on 16 vCPUs (AMD EPYC).", "Together these used 25 vCPU-minutes."]}}